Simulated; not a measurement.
{"formula": "Ba2LaNbO6", "space_group": "Pn-3", "property": "band gap", "method": {"name": "HSE06, without phonons or spin–orbit coupling, but for the values that name the coupling", "program": "dft"}, "caution": "The crystal's structure or ground state is in some doubt; see the notes after the results.", "structure": {"origin_choice": 2, "cell": {"a": 8.67}, "sites": [["Ba", "2a", 0.25, 0.25, 0.25], ["Ba", "6d", 0.25, 0.75, 0.75], ["La", "4b", 0, 0, 0], ["Nb", "4c", 0.5, 0.5, 0.5], ["O", "24h", 0.0238, 0.527, 0.772]], "relaxed_in": "r²SCAN", "starting_structure": "a calculated one from the Materials Project"}, "values": {"band_gap_eV": 4.57, "gap_type": "direct", "valence_top_at": "Γ", "conduction_bottom_at": "Γ", "least_direct_gap_eV": 4.57, "band_gap_with_spin_orbit_eV": 4.57}, "ground_state": {"method": "r²SCAN", "program": "dft", "energy_above_hull_meV_per_atom": 12, "band_gap_eV": 3.6, "magnetic_order": "none"}, "notes_on_the_results": {"notes": ["Spin–orbit coupling doesn't change the gap in r²SCAN on this structure, and so is taken not to change HSE06's.", "The remaining notes are on the crystal's structure and ground state.", "The crystal lies 12 meV per atom above another structure of this formula, a measured one (COD 1528503) in space group C2/m."], "on_the_method": {"known_error": "In our tests on 35 oxides of early transition metals to which it gave over 4 eV, HSE06's gap was always wider than the measured one, mostly an edge of absorption, by 1.0 eV on average."}}, "run_times": {"this_property": ["HSE06 single point with band energies (40 atoms, 3×3×3 k-mesh, bands at 3 k-points): 50 s on 32 vCPUs (Intel Xeon).", "r²SCAN+SOC single point with band energies (40 atoms, 3×3×3 k-mesh, with a search for the band edges over many further k-points): 31 s on 16 vCPUs (Intel Xeon).", "Together these used 35 vCPU-minutes.", "Of these, the runs added for a study of the band edges with spin–orbit coupling (methods run: r²SCAN+SOC) used 8.3 vCPU-minutes.", "A calculation may also rest on runs that weren't added for it."]}}